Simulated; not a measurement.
{"material": "MgCu4In", "structure_type": "space group F-43m", "space_group": "F-43m (216)", "method": "Plane-wave PAW DFT, on a perfect, fully ordered crystal. r²SCAN, PBEsol and RPBE each relaxed it at 0 K within its space group, and searched its primitive cell for a lower electronic or magnetic state. Each keeps its own lattice. The main method is r²SCAN, whose lattice and moments any further method takes, with no such search. Spin–orbit coupling is left out unless it's named. Each film or square line is a flawless single crystal at 295 K, with the bulk's bands, and with walls that are assumed to scatter every electron diffusely. Grain boundaries, liners, surface states and confinement are left out, so the narrowest widths only show that model's limit. It's solved in the relaxation-time approximation, in which each state takes the transport time of the nearest patch of the Fermi surface in the bulk's full Boltzmann solution for scattering by phonons. A mean is over 192 evenly spread orientations, as for long grains in series.", "lab_check": "This model passed its lab check on elemental metals' films. With diffuse faces the main method differed from 16 measured rises in resistivity of thin single-crystal films, of 6 elemental metals and nearly all from one laboratory, by 39% on average (12 too low), where our limit for passing is 50%, and gave about half of the one magnet's. It differed from 12 less certain values by a factor of 1.5 on average. An earlier study of this model missed a stricter limit on more films. Lines are unchecked. No compound has a firm check.", "conventional_cell_by_method": {"r²SCAN": {"a_A": 6.9857}, "PBEsol": {"a_A": 6.9593}, "RPBE": {"a_A": 7.1672}}, "primitive_cell_in_r²SCAN": {"vectors_A": [[0.0, 3.4928, 3.4928], [3.4928, 0.0, 3.4928], [3.4928, 3.4928, 0.0]], "fractional_sites": [["Mg", 0.0, 0.0, 0.0], ["Cu", 0.6253, 0.6253, 0.6253], ["Cu", 0.6253, 0.6253, 0.1241], ["Cu", 0.6253, 0.1241, 0.6253], ["Cu", 0.1241, 0.6253, 0.6253], ["In", 0.25, 0.25, 0.25]]}, "largest_difference_from_a_fuller_solution_on_the_Cartesian_axes_at_5_to_20_nm_percent": {"r²SCAN": 0.6, "PBEsol": 0.6, "RPBE": 0.7, "r²SCAN with spin–orbit coupling": 0.6}, "widths_nm": [2, 3, 4, 5, 7, 10, 15, 20, 30, 50], "mean_resistivity_uohm_cm": {"r²SCAN": {"bulk": 8.82, "film": [28.5, 22.5, 19.4, 17.4, 15.0, 13.2, 11.7, 10.9, 10.2, 9.61], "line": [52.0, 37.9, 30.7, 26.4, 21.3, 17.5, 14.5, 13.0, 11.5, 10.4]}, "PBEsol": {"bulk": 8.59, "film": [28.2, 22.3, 19.1, 17.2, 14.8, 13.0, 11.5, 10.7, 9.96, 9.38], "line": [51.8, 37.6, 30.5, 26.1, 21.1, 17.3, 14.3, 12.8, 11.3, 10.2]}, "RPBE": {"bulk": 9.87, "film": [29.7, 23.7, 20.5, 18.5, 16.1, 14.2, 12.7, 12.0, 11.2, 10.7], "line": [53.4, 39.1, 31.9, 27.5, 22.4, 18.6, 15.6, 14.0, 12.6, 11.4]}, "r²SCAN with spin–orbit coupling": {"bulk": 8.88, "film": [28.7, 22.7, 19.5, 17.5, 15.2, 13.3, 11.8, 11.0, 10.3, 9.68], "line": [52.4, 38.2, 30.9, 26.6, 21.5, 17.6, 14.6, 13.1, 11.6, 10.5]}}, "least_and_most_of_the_orientations_tried_in_r²SCAN_uohm_cm": {"film": {"5 nm": [14.9, 20.2], "10 nm": [12.3, 14.4], "20 nm": [10.6, 11.4]}, "line": {"5 nm": [22.6, 28.8], "10 nm": [16.0, 18.6], "20 nm": [12.5, 13.5]}}, "by_top_face_in_r²SCAN_uohm_cm": {"(001), with the current along [110]": {"film": {"5 nm": 14.9, "10 nm": 12.3, "20 nm": 10.7}, "line": {"5 nm": 22.8, "10 nm": 16.0, "20 nm": 12.5}}, "(001), with the current at right angles to [110]": {"film": {"5 nm": 14.9, "10 nm": 12.3, "20 nm": 10.7}, "line": {"5 nm": 22.8, "10 nm": 16.0, "20 nm": 12.5}}, "(110), with the current along [1-10]": {"film": {"5 nm": 18.0, "10 nm": 13.4, "20 nm": 11.0}, "line": {"5 nm": 22.8, "10 nm": 16.0, "20 nm": 12.5}}, "(110), with the current at right angles to [1-10]": {"film": {"5 nm": 20.2, "10 nm": 14.4, "20 nm": 11.4}, "line": {"5 nm": 28.1, "10 nm": 18.4, "20 nm": 13.5}}, "(111), with the current along [10-1]": {"film": {"5 nm": 15.9, "10 nm": 12.5, "20 nm": 10.7}, "line": {"5 nm": 23.0, "10 nm": 16.1, "20 nm": 12.5}}, "(111), with the current at right angles to [10-1]": {"film": {"5 nm": 15.9, "10 nm": 12.5, "20 nm": 10.7}, "line": {"5 nm": 27.6, "10 nm": 18.0, "20 nm": 13.2}}}, "mean_resistivity_of_a_10_nm_line": {"range_across_methods_as_percent_of_their_mean": 7.1, "over_copper's_in_the_same_functional": {"r²SCAN": 2.16, "PBEsol": 2.15, "RPBE": 2.14, "r²SCAN with spin–orbit coupling": 2.17}}, "mean_resistivity_of_a_5_nm_line": {"range_across_methods_as_percent_of_their_mean": 5.0, "over_copper's_in_the_same_functional": {"r²SCAN": 1.82, "PBEsol": 1.82, "RPBE": 1.78, "r²SCAN with spin–orbit coupling": 1.83}}, "run_times": ["r²SCAN relaxation of the crystal, with a search for lower electronic states, in the DFT code (6 atoms): 72 s on 32 vCPUs (AMD EPYC 9755).", "PBEsol relaxation of the crystal, with a search for lower electronic states, in the DFT code (6 atoms): 37 s on 32 vCPUs (Intel Xeon).", "RPBE relaxation of the crystal, with a search for lower electronic states, in the DFT code (6 atoms): 35 s on 32 vCPUs (AMD EPYC).", "r²SCAN phonons and phonon-limited resistivity, in the DFT code (6 atoms): 1,005 s on 32 vCPUs (Intel Xeon).", "PBEsol phonons and phonon-limited resistivity, in the DFT code (6 atoms): 585 s on 32 vCPUs (Intel Xeon).", "RPBE phonons and phonon-limited resistivity, in the DFT code (6 atoms): 609 s on 32 vCPUs (Intel Xeon).", "r²SCAN with spin–orbit coupling phonons and phonon-limited resistivity, in the DFT code (6 atoms): 3,849 s on 32 vCPUs (AMD EPYC)."]}